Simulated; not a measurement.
{"material": "GaAs₀.₈₁₂₅P₀.₁₈₇₅/Zn₀.₁₈₇₅Mg₀.₈₁₂₅S on Ge(110)", "family": "junctions between semiconductors of different families", "design": {"substrate": "Ge", "face": "110", "first": "GaAs0.8125P0.1875", "second": "Zn0.1875Mg0.8125S"}, "junction": "GaAs₀.₈₁₂₅P₀.₁₈₇₅/Zn₀.₁₈₇₅Mg₀.₈₁₂₅S on Ge(110)", "substrate": "Ge", "face": "110", "method": "VASP. Each layer is strained to the substrate's lattice and relaxed in r²SCAN+rVV10. Its band edges are HSE06's, plus the shift that spin–orbit coupling gives the valence edge in r²SCAN. A superlattice of the two, relaxed in r²SCAN, lines them up. An alloy's conduction edge is the centre of its lowest unfolded valley. Its valence edge comes from the centre of its cell's three top levels, split again by the standard three-band formula, with its parents' calculated splitting under this strain and the cell's own strength of spin–orbit coupling.", "check_against_measurements": {"summary": "Against 14 measured junctions between families, the barrier for holes missed by 0.38 eV on average and by up to 0.75. Ten have germanium or its tin alloy as one side, six of them from one laboratory, and all ten steps came out too large in size. Only two join a III–V to a II–VI, and both came out about 0.2 eV too small. The other two, with silicon and copper chloride, came out 0.6 eV too small, and silicon-rich layers were left out of these rules after that was seen. Ten were measured on (001), where the offset depends on the interface's make-up, and all were calculated on (110). Barriers for electrons missed by 0.34 on average, their changes were no better than predicting none, and the gaps weren't scored.", "properties": {"barrier for holes": {"bar": "missed, with values 0.38 eV off on average against a bar of 0.34, though its error in a change is 0.17 where predicting no change has 0.49", "least_change_taken_as_resolved": "0.65 eV"}}, "failed": {"barrier for electrons": "an error in a change of 0.34 eV, against a bar of 0.17 and 0.33 for predicting no change"}}, "limits": "The atoms are at rest and the interfaces abrupt. Each layer is taken as coherent and uniform, whether or not it could be grown so. This method's gaps are mostly too small, by up to about 0.3 eV in cubic III–V compounds, 0.5 in cubic II–VI ones and 0.9 in ZnO, so it can close a narrow gap that is really open. Real interfaces between families mix and dope each other, which is left out. Against the centre of the top levels in cells of 256 atoms, in r²SCAN without spin–orbit coupling, an alloy's valence edge was mostly within 0.04 eV, but up to 0.12 too low in alloys of very unlike anions, whose highest, partly localised level lay up to 0.18 above it. The small cell also mixes the valleys, so the conduction edge can lie 0.3 eV above the cell's lowest level, and is then uncertain by about 0.1.", "definition": "A barrier is the step in energy that a carrier meets in passing from the first layer into the second, as the mean of the superlattice's two interfaces. For electrons it is the second layer's conduction edge less the first's, and for holes the first layer's valence edge less the second's.", "barriers_eV": {"HSE06": {"electrons": 0.357, "holes": 2.247}, "HSE06 with spin–orbit coupling": {"electrons": 0.357, "holes": 2.312}}, "alignment_as_calculated": "of type I, with both carriers in the first layer, though its smaller barrier is near enough to zero for the method's error to change the type", "first_layer": {"material": "GaAs0.8125P0.1875", "cell": "one special quasirandom structure of 32 atoms", "unstrained_a_by_Vegards_law_A": 5.611, "mean_strain_in_plane_percent": 0.7, "strain_along_growth_axis_percent": -0.46, "mean_tensile_stress_in_plane_GPa": 1.2, "mean_bond_lengths_A": {"Ga–As": 2.45, "Ga–P": 2.385}, "band_gap_eV": {"HSE06": 1.515, "HSE06 with spin–orbit coupling": 1.44}, "HSE06_valleys_above_conduction_edge_eV": {"Γ": [0.0], "L": [0.22, 0.22, 0.34, 0.34], "Δ": [0.48, 0.48, 0.5], "X": [0.51, 0.51, 0.51]}, "splitting_of_top_two_valence_bands_from_its_parents_under_this_strain_eV": 0.053, "small_cells_own_highest_level_above_the_valence_edge_eV": 0.005, "structure_before_relaxing": {"cell_A": [[7.99, 0.0, 0.0], [0.0, 11.3, 0.0], [0.0, 0.0, 7.902]], "symbols": ["Ga", "As", "Ga", "As", "Ga", "As", "Ga", "As", "Ga", "As", "Ga", "As", "Ga", "As", "Ga", "P", "Ga", "As", "Ga", "As", "Ga", "As", "Ga", "P", "Ga", "As", "Ga", "As", "Ga", "As", "Ga", "P"], "positions_A": [[0.0, 0.0, 0.988], [0.0, 1.412, 2.963], [1.998, 2.825, 2.963], [1.998, 4.238, 0.988], [0.0, 0.0, 4.939], [0.0, 1.412, 6.914], [1.998, 2.825, 6.914], [1.998, 4.238, 4.939], [0.0, 5.65, 0.988], [0.0, 7.062, 2.963], [1.998, 8.475, 2.963], [1.998, 9.888, 0.988], [0.0, 5.65, 4.939], [0.0, 7.062, 6.914], [1.998, 8.475, 6.914], [1.998, 9.888, 4.939], [3.995, 0.0, 0.988], [3.995, 1.412, 2.963], [5.993, 2.825, 2.963], [5.993, 4.238, 0.988], [3.995, 0.0, 4.939], [3.995, 1.412, 6.914], [5.993, 2.825, 6.914], [5.993, 4.238, 4.939], [3.995, 5.65, 0.988], [3.995, 7.062, 2.963], [5.993, 8.475, 2.963], [5.993, 9.888, 0.988], [3.995, 5.65, 4.939], [3.995, 7.062, 6.914], [5.993, 8.475, 6.914], [5.993, 9.888, 4.939]]}, "structure_after_relaxing": {"cell_A": [[7.99, 0.0, 0.0], [0.0, 11.3, 0.0], [0.0, 0.0, 7.899]], "symbols": ["Ga", "As", "Ga", "As", "Ga", "As", "Ga", "As", "Ga", "As", "Ga", "As", "Ga", "As", "Ga", "P", "Ga", "As", "Ga", "As", "Ga", "As", "Ga", "P", "Ga", "As", "Ga", "As", "Ga", "As", "Ga", "P"], "positions_A": [[-0.007, 0.008, 0.987], [-0.008, 1.405, 2.986], [1.998, 2.807, 2.974], [1.998, 4.24, 0.987], [-0.001, -0.078, 4.937], [-0.008, 1.405, 6.887], [1.998, 2.807, 6.899], [1.998, 4.246, 4.937], [-0.001, 5.668, 0.987], [-0.007, 7.079, 2.984], [1.998, 8.497, 3.016], [1.998, 9.891, 0.987], [-0.047, 5.612, 4.937], [-0.007, 7.079, 6.889], [1.998, 8.497, 6.857], [1.998, 9.891, 4.937], [4.002, 0.008, 0.987], [4.004, 1.405, 2.986], [5.993, 2.845, 3.013], [5.993, 4.242, 0.987], [3.996, -0.078, 4.937], [4.004, 1.405, 6.887], [5.993, 2.845, 6.86], [5.993, 4.241, 4.937], [3.996, 5.668, 0.987], [4.002, 7.079, 2.984], [5.993, 8.506, 3.007], [5.993, 9.892, 0.987], [4.042, 5.612, 4.937], [4.002, 7.079, 6.889], [5.993, 8.506, 6.866], [5.993, 9.89, 4.937]]}}, "second_layer": {"material": "Zn0.1875Mg0.8125S", "cell": "one special quasirandom structure of 32 atoms", "unstrained_a_by_Vegards_law_A": 5.595, "mean_strain_in_plane_percent": 0.98, "strain_along_growth_axis_percent": -0.72, "mean_tensile_stress_in_plane_GPa": 1.1, "mean_bond_lengths_A": {"Mg–S": 2.449, "Zn–S": 2.365}, "band_gap_eV": {"HSE06": 4.118, "HSE06 with spin–orbit coupling": 4.11}, "HSE06_valleys_above_conduction_edge_eV": {"Γ": [0.0], "X": [0.55, 0.55, 0.53], "Δ": [0.74, 0.74, 0.72], "L": [1.6, 1.6, 1.69, 1.69]}, "splitting_of_top_two_valence_bands_from_its_parents_under_this_strain_eV": 0.075, "small_cells_own_highest_level_above_the_valence_edge_eV": -0.008, "structure_before_relaxing": {"cell_A": [[7.99, 0.0, 0.0], [0.0, 11.3, 0.0], [0.0, 0.0, 7.866]], "symbols": ["Zn", "S", "Mg", "S", "Mg", "S", "Mg", "S", "Zn", "S", "Mg", "S", "Mg", "S", "Mg", "S", "Mg", "S", "Mg", "S", "Mg", "S", "Mg", "S", "Zn", "S", "Mg", "S", "Mg", "S", "Mg", "S"], "positions_A": [[0.0, 0.0, 0.983], [0.0, 1.412, 2.95], [1.998, 2.825, 2.95], [1.998, 4.238, 0.983], [0.0, 0.0, 4.916], [0.0, 1.412, 6.883], [1.998, 2.825, 6.883], [1.998, 4.238, 4.916], [0.0, 5.65, 0.983], [0.0, 7.062, 2.95], [1.998, 8.475, 2.95], [1.998, 9.888, 0.983], [0.0, 5.65, 4.916], [0.0, 7.062, 6.883], [1.998, 8.475, 6.883], [1.998, 9.888, 4.916], [3.995, 0.0, 0.983], [3.995, 1.412, 2.95], [5.993, 2.825, 2.95], [5.993, 4.238, 0.983], [3.995, 0.0, 4.916], [3.995, 1.412, 6.883], [5.993, 2.825, 6.883], [5.993, 4.238, 4.916], [3.995, 5.65, 0.983], [3.995, 7.062, 2.95], [5.993, 8.475, 2.95], [5.993, 9.888, 0.983], [3.995, 5.65, 4.916], [3.995, 7.062, 6.883], [5.993, 8.475, 6.883], [5.993, 9.888, 4.916]]}, "structure_after_relaxing": {"cell_A": [[7.99, 0.0, 0.0], [0.0, 11.3, 0.0], [0.0, 0.0, 7.855]], "symbols": ["Zn", "S", "Mg", "S", "Mg", "S", "Mg", "S", "Zn", "S", "Mg", "S", "Mg", "S", "Mg", "S", "Mg", "S", "Mg", "S", "Mg", "S", "Mg", "S", "Zn", "S", "Mg", "S", "Mg", "S", "Mg", "S"], "positions_A": [[0.0, 0.001, 0.982], [-0.0, 1.392, 2.887], [1.993, 2.843, 2.91], [1.997, 4.354, 0.982], [-0.0, -0.018, 4.91], [0.0, 1.392, 6.932], [1.993, 2.843, 6.909], [1.992, 4.231, 4.91], [-0.0, 5.653, 0.982], [0.0, 7.018, 2.894], [1.993, 8.445, 2.91], [1.94, 9.944, 0.982], [-0.0, 5.631, 4.91], [-0.0, 7.018, 6.925], [1.993, 8.445, 6.909], [2.0, 9.855, 4.91], [3.995, -0.008, 0.982], [3.995, 1.437, 2.939], [5.998, 2.843, 2.91], [5.993, 4.354, 0.982], [3.995, -0.015, 4.91], [3.995, 1.437, 6.88], [5.998, 2.843, 6.909], [5.998, 4.231, 4.91], [3.995, 5.651, 0.982], [3.995, 7.029, 2.888], [5.998, 8.445, 2.91], [6.051, 9.944, 0.982], [3.995, 5.632, 4.91], [3.995, 7.029, 6.931], [5.997, 8.444, 6.909], [5.99, 9.855, 4.91]]}}, "superlattice_before_relaxing": {"cell_A": [[7.99, 0.0, 0.0], [0.0, 11.3, 0.0], [0.0, 0.0, 31.508]], "symbols": ["Ga", "As", "Ga", "As", "Ga", "As", "Ga", "As", "Ga", "As", "Ga", "As", "Ga", "As", "Ga", "P", "Ga", "As", "Ga", "As", "Ga", "As", "Ga", "P", "Ga", "As", "Ga", "As", "Ga", "As", "Ga", "P", "Ga", "As", "Ga", "As", "Ga", "As", "Ga", "As", "Ga", "As", "Ga", "As", "Ga", "As", "Ga", "P", "Ga", "As", "Ga", "As", "Ga", "As", "Ga", "P", "Ga", "As", "Ga", "As", "Ga", "As", "Ga", "P", "Zn", "S", "Mg", "S", "Mg", "S", "Mg", "S", "Zn", "S", "Mg", "S", "Mg", "S", "Mg", "S", "Mg", "S", "Mg", "S", "Mg", "S", "Mg", "S", "Zn", "S", "Mg", "S", "Mg", "S", "Mg", "S", "Zn", "S", "Mg", "S", "Mg", "S", "Mg", "S", "Zn", "S", "Mg", "S", "Mg", "S", "Mg", "S", "Mg", "S", "Mg", "S", "Mg", "S", "Mg", "S", "Zn", "S", "Mg", "S", "Mg", "S", "Mg", "S"], "positions_A": [[7.983, 0.008, 0.987], [7.982, 1.405, 2.986], [1.998, 2.807, 2.974], [1.998, 4.24, 0.987], [7.989, 11.222, 4.937], [7.982, 1.405, 6.887], [1.998, 2.807, 6.899], [1.998, 4.246, 4.937], [7.989, 5.668, 0.987], [7.983, 7.079, 2.984], [1.998, 8.497, 3.016], [1.998, 9.891, 0.987], [7.943, 5.612, 4.937], [7.983, 7.079, 6.889], [1.998, 8.497, 6.857], [1.998, 9.891, 4.937], [4.002, 0.008, 0.987], [4.004, 1.405, 2.986], [5.993, 2.845, 3.013], [5.993, 4.242, 0.987], [3.996, 11.222, 4.937], [4.004, 1.405, 6.887], [5.993, 2.845, 6.86], [5.993, 4.241, 4.937], [3.996, 5.668, 0.987], [4.002, 7.079, 2.984], [5.993, 8.506, 3.007], [5.993, 9.892, 0.987], [4.042, 5.612, 4.937], [4.002, 7.079, 6.889], [5.993, 8.506, 6.866], [5.993, 9.89, 4.937], [7.983, 0.008, 8.886], [7.982, 1.405, 10.885], [1.998, 2.807, 10.872], [1.998, 4.24, 8.886], [7.989, 11.222, 12.835], [7.982, 1.405, 14.786], [1.998, 2.807, 14.798], [1.998, 4.246, 12.835], [7.989, 5.668, 8.886], [7.983, 7.079, 10.883], [1.998, 8.497, 10.915], [1.998, 9.891, 8.886], [7.943, 5.612, 12.835], [7.983, 7.079, 14.788], [1.998, 8.497, 14.755], [1.998, 9.891, 12.835], [4.002, 0.008, 8.886], [4.004, 1.405, 10.885], [5.993, 2.845, 10.912], [5.993, 4.242, 8.886], [3.996, 11.222, 12.835], [4.004, 1.405, 14.786], [5.993, 2.845, 14.759], [5.993, 4.241, 12.835], [3.996, 5.668, 8.886], [4.002, 7.079, 10.883], [5.993, 8.506, 10.906], [5.993, 9.892, 8.886], [4.042, 5.612, 12.835], [4.002, 7.079, 14.788], [5.993, 8.506, 14.765], [5.993, 9.89, 12.835], [0.0, 0.001, 16.779], [7.99, 1.392, 18.684], [1.993, 2.843, 18.707], [1.997, 4.354, 16.779], [0.0, 11.282, 20.707], [0.0, 1.392, 22.729], [1.993, 2.843, 22.706], [1.992, 4.231, 20.707], [0.0, 5.653, 16.779], [0.0, 7.018, 18.691], [1.993, 8.445, 18.707], [1.94, 9.944, 16.779], [7.99, 5.631, 20.707], [7.99, 7.018, 22.722], [1.993, 8.445, 22.707], [2.0, 9.855, 20.707], [3.995, 11.292, 16.779], [3.995, 1.437, 18.736], [5.998, 2.843, 18.707], [5.993, 4.354, 16.779], [3.995, 11.285, 20.707], [3.995, 1.437, 22.677], [5.998, 2.843, 22.706], [5.998, 4.231, 20.707], [3.995, 5.651, 16.779], [3.995, 7.029, 18.685], [5.998, 8.445, 18.707], [6.051, 9.944, 16.779], [3.995, 5.632, 20.707], [3.995, 7.029, 22.728], [5.997, 8.444, 22.707], [5.99, 9.855, 20.707], [0.0, 0.001, 24.634], [7.99, 1.392, 26.539], [1.993, 2.843, 26.563], [1.997, 4.354, 24.634], [0.0, 11.282, 28.562], [0.0, 1.392, 30.585], [1.993, 2.843, 30.561], [1.992, 4.231, 28.562], [0.0, 5.653, 24.634], [0.0, 7.018, 26.546], [1.993, 8.445, 26.562], [1.94, 9.944, 24.634], [7.99, 5.631, 28.562], [7.99, 7.018, 30.577], [1.993, 8.445, 30.562], [2.0, 9.855, 28.562], [3.995, 11.292, 24.634], [3.995, 1.437, 26.592], [5.998, 2.843, 26.563], [5.993, 4.354, 24.634], [3.995, 11.285, 28.562], [3.995, 1.437, 30.532], [5.998, 2.843, 30.561], [5.998, 4.231, 28.562], [3.995, 5.651, 24.634], [3.995, 7.029, 26.54], [5.998, 8.445, 26.562], [6.051, 9.944, 24.634], [3.995, 5.632, 28.562], [3.995, 7.029, 30.584], [5.997, 8.444, 30.562], [5.99, 9.855, 28.562]]}, "superlattice_after_relaxing": {"cell_A": [[7.99, 0.0, 0.0], [0.0, 11.3, 0.0], [0.0, 0.0, 31.508]], "symbols": ["Ga", "As", "Ga", "As", "Ga", "As", "Ga", "As", "Ga", "As", "Ga", "As", "Ga", "As", "Ga", "P", "Ga", "As", "Ga", "As", "Ga", "As", "Ga", "P", "Ga", "As", "Ga", "As", "Ga", "As", "Ga", "P", "Ga", "As", "Ga", "As", "Ga", "As", "Ga", "As", "Ga", "As", "Ga", "As", "Ga", "As", "Ga", "P", "Ga", "As", "Ga", "As", "Ga", "As", "Ga", "P", "Ga", "As", "Ga", "As", "Ga", "As", "Ga", "P", "Zn", "S", "Mg", "S", "Mg", "S", "Mg", "S", "Zn", "S", "Mg", "S", "Mg", "S", "Mg", "S", "Mg", "S", "Mg", "S", "Mg", "S", "Mg", "S", "Zn", "S", "Mg", "S", "Mg", "S", "Mg", "S", "Zn", "S", "Mg", "S", "Mg", "S", "Mg", "S", "Zn", "S", "Mg", "S", "Mg", "S", "Mg", "S", "Mg", "S", "Mg", "S", "Mg", "S", "Mg", "S", "Zn", "S", "Mg", "S", "Mg", "S", "Mg", "S"], "positions_A": [[7.987, 0.053, 1.064], [7.982, 1.559, 2.988], [1.998, 2.968, 2.999], [1.998, 4.332, 0.985], [7.991, 11.374, 4.95], [7.983, 1.551, 6.911], [1.998, 2.957, 6.94], [1.998, 4.388, 4.973], [7.991, 5.714, 1.083], [7.983, 7.237, 2.997], [1.998, 8.659, 3.063], [1.999, 9.975, 1.012], [7.945, 5.756, 4.949], [7.983, 7.222, 6.908], [1.998, 8.639, 6.897], [1.998, 10.039, 4.985], [4.0, 0.052, 1.078], [4.005, 1.56, 2.995], [5.994, 3.008, 3.058], [5.994, 4.329, 1.012], [3.995, 11.374, 4.952], [4.003, 1.553, 6.908], [5.993, 2.991, 6.902], [5.994, 4.385, 4.984], [3.997, 5.713, 1.078], [4.004, 7.237, 2.993], [5.994, 8.674, 3.046], [5.993, 9.973, 0.992], [4.042, 5.756, 4.948], [4.003, 7.222, 6.91], [5.993, 8.651, 6.902], [5.993, 10.04, 4.98], [7.985, 0.152, 8.911], [7.983, 1.545, 10.915], [1.999, 2.951, 10.913], [1.998, 4.387, 8.928], [7.99, 11.384, 12.885], [7.98, 1.505, 14.874], [1.999, 2.896, 14.782], [1.994, 4.4, 12.876], [7.989, 5.814, 8.909], [7.983, 7.231, 10.903], [1.999, 8.647, 10.953], [1.998, 10.035, 8.924], [7.942, 5.768, 12.853], [7.981, 7.148, 14.851], [1.984, 8.553, 14.726], [1.998, 10.041, 12.883], [4.001, 0.151, 8.904], [4.002, 1.542, 10.904], [5.991, 2.985, 10.946], [5.993, 4.386, 8.926], [3.995, 11.396, 12.88], [4.008, 1.531, 14.852], [5.992, 2.935, 14.727], [5.995, 4.393, 12.864], [3.997, 5.813, 8.912], [4.003, 7.226, 10.911], [5.991, 8.658, 10.948], [5.993, 10.037, 8.923], [4.042, 5.772, 12.873], [4.002, 7.172, 14.871], [6.004, 8.569, 14.744], [5.992, 10.042, 12.887], [-0.01, -0.032, 16.755], [7.989, 1.269, 18.72], [1.988, 2.699, 18.668], [1.999, 4.252, 16.742], [-0.001, 11.137, 20.701], [-0.0, 1.255, 22.706], [1.989, 2.695, 22.662], [1.994, 4.09, 20.67], [0.001, 5.608, 16.732], [0.0, 6.881, 18.716], [1.978, 8.303, 18.662], [1.923, 9.841, 16.731], [7.99, 5.479, 20.704], [7.99, 6.882, 22.702], [1.984, 8.311, 22.658], [1.999, 9.723, 20.66], [3.994, 11.188, 16.815], [3.994, 1.311, 18.772], [6.0, 2.701, 18.647], [5.991, 4.256, 16.713], [3.995, 11.147, 20.715], [3.996, 1.3, 22.675], [6.001, 2.697, 22.657], [5.995, 4.088, 20.658], [3.994, 5.618, 16.743], [3.993, 6.911, 18.716], [6.009, 8.296, 18.671], [6.059, 9.841, 16.75], [3.995, 5.489, 20.703], [3.995, 6.905, 22.706], [6.006, 8.311, 22.66], [5.99, 9.722, 20.664], [-0.0, -0.139, 24.602], [7.99, 1.249, 26.508], [1.99, 2.688, 26.51], [1.999, 4.208, 24.591], [0.001, 11.12, 28.508], [0.002, 1.268, 30.511], [1.998, 2.699, 30.498], [1.996, 4.083, 28.498], [-0.0, 5.509, 24.608], [0.0, 6.867, 26.529], [1.983, 8.296, 26.508], [1.942, 9.805, 24.591], [7.991, 5.472, 28.54], [7.992, 6.928, 30.529], [2.0, 8.354, 30.512], [1.999, 9.719, 28.49], [3.996, 11.157, 24.626], [3.996, 1.293, 26.591], [6.002, 2.69, 26.517], [5.992, 4.206, 24.591], [3.996, 11.124, 28.547], [3.995, 1.274, 30.536], [5.995, 2.698, 30.517], [5.996, 4.081, 28.512], [3.996, 5.517, 24.603], [3.996, 6.892, 26.515], [6.008, 8.296, 26.506], [6.049, 9.806, 24.591], [3.996, 5.474, 28.52], [3.995, 6.923, 30.52], [5.992, 8.347, 30.501], [5.993, 9.719, 28.486]]}, "run_times": ["r²SCAN+rVV10 relaxation of a strained layer in VASP, 2 runs (32 atoms): 1,449 to 1,855 s each on 16 vCPUs (AMD EPYC, Intel Xeon).", "r²SCAN and HSE06 levels of a strained layer in VASP, 2 runs (32 atoms): 851 to 1,465 s each on 16 vCPUs (AMD EPYC, Intel Xeon).", "r²SCAN levels of a strained layer, without and with spin–orbit coupling, in VASP, 2 runs (32 atoms): 337 to 381 s each on 16 vCPUs (AMD EPYC).", "r²SCAN relaxation of the superlattice in VASP (128 atoms): 6,262 s on 60 vCPUs (AMD EPYC)."]}